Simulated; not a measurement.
{"series": "Capture at the (+1/0) level of La on a cation's site, in several hosts", "what_changes": "the host", "about": "These values are gathered from the members' own records, and the series may have further members that aren't given here. A pair of members is compared in the methods that have both. The methods disagree on it if two put it in opposite orders, each by more than any stated margin, and it's otherwise too close to tell if one is within that margin. Signs are counted likewise. A percentage is null where the mean size is within the margin. Agreement between methods doesn't show that they're right.", "quantities": [{"quantity": "the level above the valence band, in eV", "methods_and_checks": ["DFT, in supercells of 120 to 224 sites, with the screened hybrid HSE06, r²SCAN with 1/ε∞ of exact exchange (DD-r²SCAN), the middle-range hybrid HISS and plain r²SCAN. Each has its own band edges and its own curves, along the line between the two charges' minima. A small v is a vacancy. HSE06's levels passed their lab check, missing 55 measured ones, mostly in Si, Ge and GaN, by 0.13 eV on average (10% of the gap), while HISS's and r²SCAN's failed it. HSE06's differences within a host missed by 0.14 eV, nearly their own mean size, its only three in oxides were about 0.4 eV too shallow, and no gate oxide or silicon nitride was checked."], "members": [{"member": "La_Zr in monoclinic ZrO₂", "note": "Its own record has further notes. It's outside the gap in r²SCAN. The search for starts, in HSE06 or r²SCAN, met a state well under its own lowest La_Zr(+1), at this charge or another, in which the host had rearranged further or another defect had formed. That state wasn't taken as a start. The search for starts, in HSE06 or r²SCAN, met a state well under its own lowest La_Zr(0), at this charge or another, in which the host had rearranged further or another defect had formed. That state wasn't taken as a start.", "HSE06": 0.39, "DD-r²SCAN": 0.75}, {"member": "La_Hf in Hf₀.₅Zr₀.₅O₂ in hafnia's polar orthorhombic form, with Hf and Zr in alternate (001) planes", "note": "Its own record has further notes. The search for starts, in HSE06 or r²SCAN, met a state well under its own lowest La_Hf(+1), at this charge or another, in which the host had rearranged further or another defect had formed. That state wasn't taken as a start. The search for starts, in HSE06 or r²SCAN, met a state well under its own lowest La_Hf(0), at this charge or another, in which the host had rearranged further or another defect had formed. That state wasn't taken as a start.", "HSE06": 0.63, "r²SCAN": 0.05}, {"member": "La_Zr in Hf₀.₅Zr₀.₅O₂ in hafnia's polar orthorhombic form, with Hf and Zr in alternate (001) planes", "note": "Its own record has further notes. It's outside the gap in r²SCAN. The search for starts, in HSE06 or r²SCAN, met a state well under its own lowest La_Zr(+1), at this charge or another, in which the host had rearranged further or another defect had formed. That state wasn't taken as a start. The search for starts, in HSE06 or r²SCAN, met a state well under its own lowest La_Zr(0), at this charge or another, in which the host had rearranged further or another defect had formed. That state wasn't taken as a start.", "HSE06": 0.54, "DD-r²SCAN": 0.91, "r²SCAN": -0.05}, {"member": "La_Hf in monoclinic HfO₂", "note": "Its own record has further notes. The search for starts, in HSE06 or r²SCAN, met a state well under its own lowest La_Hf(+1), at this charge or another, in which the host had rearranged further or another defect had formed. That state wasn't taken as a start.", "HSE06": 0.37, "DD-r²SCAN": 0.77}, {"member": "La_Hf in polar orthorhombic HfO₂", "note": "Its own record has further notes. The search for starts, in HSE06 or r²SCAN, met a state well under its own lowest La_Hf(+1), at this charge or another, in which the host had rearranged further or another defect had formed. That state wasn't taken as a start."}, {"member": "La_Zr in zircon, ZrSiO₄", "note": "It's outside the gap in r²SCAN.", "HSE06": 0.16, "DD-r²SCAN": 0.76}, {"member": "La_Hf in hafnon, HfSiO₄", "note": "Its own record has further notes. It's outside the gap in r²SCAN.", "HSE06": 0.34}, {"member": "La_Al in α-Al₂O₃", "note": "Its own record has further notes.", "DD-r²SCAN": 1.74, "r²SCAN": 0.3}, {"member": "La_Ca in fluorite CaF₂", "HSE06": 8.61, "DD-r²SCAN": 10.95, "r²SCAN": 7.37}]}, {"quantity": "the mean of the two charges' relaxation energies, in eV", "methods_and_checks": ["DFT, in supercells of 120 to 224 sites, with the screened hybrid HSE06, r²SCAN with 1/ε∞ of exact exchange (DD-r²SCAN), the middle-range hybrid HISS and plain r²SCAN. Each has its own band edges and its own curves, along the line between the two charges' minima. A small v is a vacancy. These missed their lab check: 20 in HSE06, mostly in GaN, were too large by 0.17 eV on average (53% of their mean), as an offset and not a factor, though changes within a host were good to 28%."], "members": [{"member": "La_Zr in monoclinic ZrO₂", "note": "Its own record has further notes. HSE06's, DD-r²SCAN's, HISS's and r²SCAN's rest on an extended curve.", "HSE06": 1.32, "DD-r²SCAN": 1.25}, {"member": "La_Hf in Hf₀.₅Zr₀.₅O₂ in hafnia's polar orthorhombic form, with Hf and Zr in alternate (001) planes", "note": "Its own record has further notes. HSE06's, DD-r²SCAN's, HISS's and r²SCAN's rest on an extended curve.", "HSE06": 1.24, "DD-r²SCAN": 1.29}, {"member": "La_Zr in Hf₀.₅Zr₀.₅O₂ in hafnia's polar orthorhombic form, with Hf and Zr in alternate (001) planes", "note": "Its own record has further notes. HSE06's, DD-r²SCAN's and r²SCAN's rest on an extended curve.", "HSE06": 1.22, "DD-r²SCAN": 1.26}, {"member": "La_Hf in monoclinic HfO₂", "note": "Its own record has further notes. HSE06's, DD-r²SCAN's and HISS's rest on an extended curve.", "HSE06": 1.3, "DD-r²SCAN": 1.26}, {"member": "La_Hf in polar orthorhombic HfO₂", "note": "Its own record has further notes. HSE06's, DD-r²SCAN's and r²SCAN's rest on an extended curve.", "HSE06": 1.22, "r²SCAN": 0.74}, {"member": "La_Zr in zircon, ZrSiO₄", "note": "HSE06's, DD-r²SCAN's and HISS's rest on an extended curve.", "DD-r²SCAN": 1.27}, {"member": "La_Hf in hafnon, HfSiO₄", "note": "Its own record has further notes. HSE06's rests on an extended curve.", "HSE06": 1.38}, {"member": "La_Al in α-Al₂O₃", "note": "Its own record has further notes. r²SCAN's rests on an extended curve.", "HSE06": 1.28, "DD-r²SCAN": 1.63, "r²SCAN": 0.66}, {"member": "La_Ca in fluorite CaF₂", "note": "HSE06's, HISS's and r²SCAN's rest on an extended curve.", "HSE06": 1.55, "DD-r²SCAN": 1.64, "r²SCAN": 1.53}]}, {"quantity": "the classical barrier to capturing an electron, in eV, where the level is in the gap and the curves give one under 2.5", "methods_and_checks": ["DFT, in supercells of 120 to 224 sites, with the screened hybrid HSE06, r²SCAN with 1/ε∞ of exact exchange (DD-r²SCAN), the middle-range hybrid HISS and plain r²SCAN. Each has its own band edges and its own curves, along the line between the two charges' minima. A small v is a vacancy. These missed their lab check: half of 16 in HSE06 were 0.12 to 2.3 eV where the measured activation energy is under 0.09, so a high one doesn't show that the real capture is slow."], "members": [{"member": "La_Zr in monoclinic ZrO₂", "note": "Its own record has further notes. HSE06's and DD-r²SCAN's rest on an extended curve."}, {"member": "La_Hf in Hf₀.₅Zr₀.₅O₂ in hafnia's polar orthorhombic form, with Hf and Zr in alternate (001) planes", "note": "Its own record has further notes. HSE06's rests on an extended curve."}, {"member": "La_Zr in Hf₀.₅Zr₀.₅O₂ in hafnia's polar orthorhombic form, with Hf and Zr in alternate (001) planes", "note": "Its own record has further notes. HSE06's rests on an extended curve."}, {"member": "La_Hf in monoclinic HfO₂", "note": "Its own record has further notes. HSE06's rests on an extended curve."}, {"member": "La_Hf in polar orthorhombic HfO₂", "note": "Its own record has further notes. HSE06's is over 2.5."}, {"member": "La_Zr in zircon, ZrSiO₄", "note": "HSE06's is over 2.5."}, {"member": "La_Hf in hafnon, HfSiO₄", "note": "Its own record has further notes. HSE06's is over 2.5."}, {"member": "La_Al in α-Al₂O₃", "note": "Its own record has further notes. HSE06's is over 2.5."}, {"member": "La_Ca in fluorite CaF₂", "note": "HSE06's, DD-r²SCAN's, HISS's and r²SCAN's rest on an extended curve.", "HSE06": 0.07, "DD-r²SCAN": 0.01}]}, {"quantity": "the classical barrier to capturing a hole, in eV, where the level is in the gap and the curves give one under 2.5", "methods_and_checks": ["DFT, in supercells of 120 to 224 sites, with the screened hybrid HSE06, r²SCAN with 1/ε∞ of exact exchange (DD-r²SCAN), the middle-range hybrid HISS and plain r²SCAN. Each has its own band edges and its own curves, along the line between the two charges' minima. A small v is a vacancy. These missed their lab check: half of 16 in HSE06 were 0.12 to 2.3 eV where the measured activation energy is under 0.09, so a high one doesn't show that the real capture is slow."], "members": [{"member": "La_Zr in monoclinic ZrO₂", "note": "Its own record has further notes. HSE06's, DD-r²SCAN's and HISS's rest on an extended curve.", "DD-r²SCAN": 0.02}, {"member": "La_Hf in Hf₀.₅Zr₀.₅O₂ in hafnia's polar orthorhombic form, with Hf and Zr in alternate (001) planes", "note": "Its own record has further notes. HSE06's, DD-r²SCAN's, HISS's and r²SCAN's rest on an extended curve.", "HSE06": 0.06, "DD-r²SCAN": 0.01}, {"member": "La_Zr in Hf₀.₅Zr₀.₅O₂ in hafnia's polar orthorhombic form, with Hf and Zr in alternate (001) planes", "note": "Its own record has further notes. HSE06's and DD-r²SCAN's rest on an extended curve.", "HSE06": 0.07, "DD-r²SCAN": 0.01}, {"member": "La_Hf in monoclinic HfO₂", "note": "Its own record has further notes. HSE06's, DD-r²SCAN's and HISS's rest on an extended curve.", "DD-r²SCAN": 0.02}, {"member": "La_Hf in polar orthorhombic HfO₂", "note": "Its own record has further notes. HSE06's, DD-r²SCAN's and r²SCAN's rest on an extended curve.", "HSE06": 0.06, "DD-r²SCAN": 0.0}, {"member": "La_Zr in zircon, ZrSiO₄", "note": "HSE06's, DD-r²SCAN's and HISS's rest on an extended curve."}, {"member": "La_Hf in hafnon, HfSiO₄", "note": "Its own record has further notes. HSE06's, DD-r²SCAN's and HISS's rest on an extended curve.", "DD-r²SCAN": 0.04}, {"member": "La_Al in α-Al₂O₃", "note": "Its own record has further notes. HSE06's, DD-r²SCAN's, HISS's and r²SCAN's rest on an extended curve.", "HSE06": 0.02, "DD-r²SCAN": 0.02, "r²SCAN": 0.04}, {"member": "La_Ca in fluorite CaF₂", "note": "HSE06's is over 2.5."}]}]}